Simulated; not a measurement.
{"formula": "Ba2Fe2Si2C", "space_group": "C2/m", "property": "orbital make-up of the electronic states", "method": {"name": "r²SCAN, with Löwdin's projections of the states", "program": "our DFT code", "known_error": "In our tests on 61 crystals, our DFT code and VASP agreed within 0.05 eV on a centre and 1 point on a share nine times in ten, but another choice of orbitals often changes a share by 10 to 60% of itself, and typically moves a centre by 0.1 eV, or by 0.3 for an early metal's d and 0.7 for a metal's p."}, "notes": ["Our DFT code projects the states on free atoms' orbitals, made orthogonal by Löwdin's method, and our own script averages over energy, so counts and shares are approximate.", "A shell's centre is the mean energy of the middle 80% of its filled states, over all its element's atoms, and its marks are the means around their 10% and 90% points. Its count includes its share of the bonds, so a formally empty shell has one too.", "Energies are from the Fermi level, and states are counted down to −12 eV, or −17 for Ba 5p, Si 3p and C 2p. A shell may have gaps between its marks, so its centre is a mean and needn't be a level. Weight in a distant band can pull a mark far out, and the centre too.", "Densities of states are of both spins, and are converged to about 5%, except beside narrow peaks and in dips. Those at the Fermi level are averaged over about 0.1 eV, so beside a steep edge they take in its tail.", "The rest of the states lies in shells that aren't named, such as most elements' outer s, or in no orbital, as between the atoms. Most metals' empty p shells aren't projected on, so their neighbours' counts and shares take in part of that weight.", "The empty d shell of Ba is projected on for the shares, and not for the counts.", "The d shell of Ba is wide enough to take in part of the neighbours' states, so its weight at the Fermi level can be too high.", "These states are calculated without spin–orbit coupling, which would split Ba 5p.", "The remaining notes are on the crystal's structure and ground state.", "r²SCAN puts the magnetic metals Cr, Fe and Co too low in energy beside many of their compounds, so one that has been made can seem unstable, most of all where that element is among its competing phases.", "r²SCAN can give a metal moments that are too large, or that the real one lacks, and can choose the wrong order."], "structure": {"cell": {"a": 11.505, "b": 4.146, "c": 7.723, "beta": 124.62}, "sites": [["Ba", "4i", 0.4435, 0, 0.6866], ["Fe", "4i", 0.1763, 0, 0.0657], ["Si", "4i", 0.2156, 0, 0.8029], ["C", "2a", 0, 0, 0]], "relaxed_in": "r²SCAN", "starting_structure": "a calculated one from the Alexandria database"}, "values": {"filled_shells": {"Ba 5p": {"electrons_per_atom": 6.0, "centre_eV": -13.38, "lower_mark_eV": -13.8, "upper_mark_eV": -12.3}, "Fe 3d": {"electrons_per_atom": 6.8, "centre_eV": -2.33, "lower_mark_eV": -4.1, "upper_mark_eV": -0.6}, "Si 3p": {"electrons_per_atom": 3.4, "centre_eV": -2.28, "lower_mark_eV": -4.8, "upper_mark_eV": -0.8}, "C 2p": {"electrons_per_atom": 3.5, "centre_eV": -2.91, "lower_mark_eV": -4.6, "upper_mark_eV": -1.0}}, "states_at_the_fermi_level_per_eV_per_atom": 0.51, "mean_states_per_eV_per_atom_in_ranges_from_the_fermi_level": {"−1.5 to 0 eV": 0.75, "−0.3 to 0 eV": 0.49, "0 to 0.3 eV": 0.37, "0 to 1.5 eV": 0.51}, "shares_at_the_fermi_level_percent": {"Fe 3d": 53, "Ba 5d": 17, "Si 3p": 17, "C 2p": 4, "the rest": 8}, "states_at_the_fermi_level_per_eV_per_atom_of_its_element": {"Ba 5d": 0.31, "Fe 3d": 0.96, "Si 3p": 0.31, "C 2p": 0.16}}, "ground_state": {"method": "r²SCAN", "program": "our DFT code", "energy_above_hull_meV_per_atom": 158, "magnetic_order": "antiferromagnetic"}, "notes_on_the_results": {"notes": ["Within 1.5 eV of the Fermi level the density of states, per eV and atom and averaged over about 0.1 eV, is highest (1.18) at −1.30 eV. It stays above half of that from −1.48 to −0.78 eV. Within 1.5 eV of the Fermi level it is lowest (0.27) at +0.30 eV."]}, "run_times": {"this_property": ["Our DFT code, r²SCAN single point with density of states, 2 runs (7 atoms, 10×10×10 k-mesh, 18×18×18 k-mesh for the density of states, spin-polarised): 3.6 to 5.0 min each on 16 vCPUs (AMD EPYC).", "Of these, the runs added for the analysis of the shells (methods run: r²SCAN) used 58 vCPU-minutes.", "Of these, the runs added for the analysis of the Fermi level (methods run: r²SCAN) used 81 vCPU-minutes.", "A calculation may also rest on runs that weren't added for it."]}}